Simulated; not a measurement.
{"formula": "MoO3", "space_group": "Pc", "property": "Seebeck coefficient against doping and temperature", "of": {"carriers": "holes"}, "method": {"name": "Boltzmann equation at a constant relaxation time, on r²SCAN's bands with spin–orbit coupling and without rVV10", "program": "The DFT code and BoltzTraP2 26.3.1", "known_error": "In our only tests with gaps over 1 eV in r²SCAN, on three oxides and TiCoSb, whose gaps reach 2.2 eV, it fell short of all 14 measured coefficients, typically by a third."}, "notes": ["BoltzTraP2 interpolated the bands from 165 k-points that symmetry leaves distinct, and misses further points near the edges by about 1 meV.", "Each mass is that of one parabolic band with as many holes and the same conductivity or Seebeck coefficient.", "While one sign of carrier conducts, the coefficient depends on how the relaxation time changes with energy, and not on its length. The second set of values has scattering in proportion to the density of states, which in doped crystals missed measurements by more, nearly always falling short, and sometimes had the wrong sign.", "The highest power factor is sought among the dopings of 10¹⁷ to 10²¹ per cm³ that give the coefficient the carriers' own sign, and leave the Fermi level within 0.5 eV of the gap.", "Doping only moves the Fermi level in the static crystal's bands, which is crude at 10²¹ per cm³. Phonon drag and polarons are left out, and whether the crystal can be so doped or so heated isn't calculated.", "The remaining notes are on the crystal's structure and ground state.", "The gap in r²SCAN+rVV10 is typically 20 to 30% too narrow, by our tests."], "caution": "Some of these results are doubtful; see the notes after them.", "values": {"net_doping_per_cm3": [1e+18, 1e+19, 1e+20, 1e+21], "seebeck_coefficient_microvolt_per_K": {"300 K": [655, 457, 258, 71], "600 K": [712, 513, 315, 118], "900 K": [742, 546, 347, 149]}, "seebeck_coefficient_with_scattering_by_density_of_states_microvolt_per_K": {"300 K": [655, 456, 259, 70], "600 K": [710, 512, 313, 114], "900 K": [733, 539, 340, 138]}, "seebeck_coefficient_by_axis_microvolt_per_K": {"best conducting": {"300 K": [654, 456, 257, 70], "600 K": [711, 513, 314, 119], "900 K": [744, 548, 349, 153]}, "second": {"300 K": [657, 458, 260, 72], "600 K": [713, 514, 316, 118], "900 K": [739, 543, 344, 143]}, "third": {"300 K": [627, 429, 232, 71], "600 K": [704, 506, 309, 132], "900 K": [768, 574, 378, 204]}}, "conductivity_over_relaxation_time_1e18_per_ohm_m_s": {"300 K": [0.01, 0.1, 1.0, 10], "600 K": [0.01, 0.1, 1.0, 10], "900 K": [0.01, 0.1, 1.0, 10]}, "conductivity_over_relaxation_time_by_axis_1e18_per_ohm_m_s": {"best conducting": {"300 K": [0.019, 0.19, 1.9, 19], "600 K": [0.019, 0.19, 1.9, 19], "900 K": [0.018, 0.18, 1.8, 18]}, "second": {"300 K": [0.012, 0.12, 1.2, 12], "600 K": [0.012, 0.12, 1.2, 12], "900 K": [0.012, 0.12, 1.2, 12]}, "third": {"300 K": [2e-05, 0.0002, 0.0019, 0.015], "600 K": [1.8e-05, 0.00018, 0.0017, 0.017], "900 K": [1.8e-05, 0.00018, 0.0018, 0.018]}}, "undoped_seebeck_coefficient_microvolt_per_K": {"900 K": -336}, "undoped_seebeck_coefficient_with_scattering_by_density_of_states_microvolt_per_K": {"900 K": -613}, "undoped_seebeck_coefficient_by_axis_microvolt_per_K": {"best conducting": {"900 K": -369}, "second": {"900 K": -278}, "third": {"900 K": -580}}, "undoped_conductivity_over_relaxation_time_1e18_per_ohm_m_s": {"900 K": 0.00069}, "undoped_conductivity_over_relaxation_time_by_axis_1e18_per_ohm_m_s": {"best conducting": {"900 K": 0.0013}, "second": {"900 K": 0.00075}, "third": {"900 K": 1.6e-06}}, "undoped_carriers_of_each_sign_per_cm3": {"900 K": 2.2e+16}, "fermi_level_below_the_valence_band_top_eV": {"300 K": [-0.14, -0.08, -0.02, 0.1], "600 K": [-0.32, -0.2, -0.08, 0.09], "900 K": [-0.52, -0.34, -0.16, 0.07]}, "conductivity_mass_in_electron_masses": {"300 K": [2.8, 2.8, 2.8, 2.7], "600 K": [2.7, 2.7, 2.7, 2.7], "900 K": [2.8, 2.8, 2.8, 2.8]}, "seebeck_mass_in_electron_masses": {"300 K": [3.5, 3.5, 3.4, 2.4], "600 K": [2.7, 2.7, 2.7, 2.2], "900 K": [2.3, 2.3, 2.3, 2.0]}, "highest_power_factor_over_relaxation_time_1e10_W_per_m_K2_s": {"300 K": 8.3, "600 K": 16, "900 K": 23}, "doping_at_that_power_factor_per_cm3": {"300 K": 3e+20, "600 K": 5e+20, "900 K": 7e+20}, "seebeck_coefficient_at_that_power_factor_microvolt_per_K": {"300 K": 170, "600 K": 169, "900 K": 175}, "gap_of_these_bands_eV": 1.56}, "structure": {"cell": {"a": 8.363, "b": 4.878, "c": 5.328, "beta": 112.34}, "sites": [["Mo", "2a", 0, 0.23, 0], ["Mo", "2a", 0.4989, 0.2696, 0.2446], ["O", "2a", -0.024, 0.5398, 0.1695], ["O", "2a", 0.107, -0.0299, 0.8019], ["O", "2a", 0.2937, 0.39, 0.1203], ["O", "2a", 0.482, 0.0244, 0.9339], ["O", "2a", 0.6026, 0.5064, 1.0299], ["O", "2a", 0.8024, 0.0815, 0.8817]], "relaxed_in": "r²SCAN+rVV10", "starting_structure": "a calculated one from the Materials Project"}, "ground_state": {"method": "r²SCAN+rVV10", "program": "dft", "energy_above_hull_meV_per_atom": 79, "magnetic_order": "none"}, "notes_on_the_results": {"notes": ["The bands have a gap of 1.56 eV, against a gap of 1.56 eV without spin–orbit coupling.", "Within 0.3 eV of their top, the valence bands have maxima at the zone-boundary point k = (0.5, 0, 0) (one valley). Here k is in the reciprocal axes of the conventional cell. Valleys with a barrier of under 15 meV between them count as one.", "The undoped values hang on the gap, and the coefficient above all on the assumption that electrons and holes have the same relaxation time. At 900 K they hold only for a perfect crystal, since a real one's defects can outnumber so few carriers. At 900 K the coefficient can be tens of μV/K off, since the sums count no state over 18 kT from the Fermi level. At 300 and 600 K the gap is too wide for the sums to give them.", "The values without an axis are for grains of all orientations side by side. In so low a symmetry the axes are the conductivity's principal ones, which are found anew at each doping and temperature. It can conduct under 5% as well along the third as it does at best, so the coefficient there is of little use.", "The remaining notes are on the crystal's structure and ground state.", "The crystal's relaxation moved far from the starting structure.", "The crystal lies 79 meV per atom above another structure of this formula, in space group P2_1/c.", "Another structure of this formula, a measured one (COD 9014987) in space group Pnma, lies 55 meV per atom below the crystal."]}, "run_times": {"this_property": ["r²SCAN single point (16 atoms, 48 k-points): 11 s on 4 vCPUs (AMD EPYC).", "r²SCAN single point (16 atoms, 192 k-points): 12 s on 16 vCPUs (Intel Xeon).", "r²SCAN single point with band energies (16 atoms, 48 k-points, bands at 113 k-points): 10 s on 16 vCPUs (AMD EPYC).", "r²SCAN single point with band energies, 2 runs (16 atoms, 48 k-points): 9 s (bands at 10 k-points) and 16 s (bands at 25 k-points) on 4 vCPUs (AMD EPYC).", "r²SCAN+SOC single point with band energies, 3 runs (16 atoms, 48 k-points): from 18 s (bands at 27 k-points) to 33 s (bands at 97 k-points) on 16 vCPUs (AMD EPYC), summing to 77 s.", "BoltzTraP2, band interpolation and Boltzmann transport (16 atoms, 20 bands, 165 irreducible k-points): 10 s on 4 vCPUs (AMD EPYC).", "BoltzTraP2, band interpolation and search for valleys (16 atoms, 20 bands, 165 irreducible k-points): 4 s on 4 vCPUs (AMD EPYC).", "Together these used 30 vCPU-minutes."]}}